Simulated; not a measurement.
{"formula": "Sc3Mn2PdGe3", "space_group": "Amm2", "property": "electric field gradients and quadrupole couplings", "method": {"name": "r²SCAN", "program": "our DFT code", "known_error": "In our tests on 74 crystals, none a known magnet or with a U, 83 quadrupole couplings lay typically 10% from the measured ones, but small ones can be far off, and in four salts with nearly degenerate d orbitals Fe's Mössbauer splittings were mostly 1.6 to 3 times too large."}, "notes": ["The gradients are for atoms at rest. Vzz is the tensor's principal value of largest size. A coupling is the size of eQVzz/h, for the isotope's tabulated quadrupole moment Q (Stone, IAEA, INDC(NDS)-0833, 2021). A site's number counts its element's sites in the structure's order.", "The gradient at Pd is what is left of large parts that cancel. In our repeats of gradients over 0.3 × 10²¹ V/m² that passed our other checks, our DFT code's and VASP's sizes differed by over a quarter at 3 of 36 sites of Pd and 12 of 55 of Pt.", "The gradients are those of the magnetic state, whose order, uneven filling of the orbitals or slight distortion can give a site a gradient or an asymmetry that the structure's symmetry forbids. Where it makes a site's atoms differ, the largest is given. An NQR line leaves out the hyperfine field of that order, which would split it.", "The remaining notes are on the crystal's structure and ground state.", "r²SCAN can give a metal moments that are too large, or that the real one lacks, and can choose the wrong order."], "caution": "Some of these results are doubtful; see the notes after them.", "values": {"sites": {"Sc1": {"Vzz_1e21_V_per_m2": -0.49, "asymmetry": 0.8, "Vzz_axis": "along b", "isotope": "45Sc", "quadrupole_coupling_size_MHz": 2.62, "highest_NQR_line_MHz": 0.523}, "Sc2": {"Vzz_1e21_V_per_m2": -0.82, "asymmetry": 0.05, "Vzz_axis": "along c", "isotope": "45Sc", "quadrupole_coupling_size_MHz": 4.37, "highest_NQR_line_MHz": 0.936}, "Mn": {"Vzz_1e21_V_per_m2": 1.94, "asymmetry": 0.57, "isotope": "55Mn", "quadrupole_coupling_size_MHz": 15.5, "highest_NQR_line_MHz": 4.41}, "Pd": {"Vzz_1e21_V_per_m2": 0.17, "asymmetry": 0.21, "isotope": "105Pd", "quadrupole_coupling_size_MHz": 2.7, "highest_NQR_line_MHz": 0.804}, "Ge1": {"Vzz_1e21_V_per_m2": -2.91, "asymmetry": 0.04, "isotope": "73Ge", "quadrupole_coupling_size_MHz": 13.8, "highest_NQR_line_MHz": 2.3}, "Ge2": {"Vzz_1e21_V_per_m2": -2.97, "asymmetry": 0.92, "isotope": "73Ge", "quadrupole_coupling_size_MHz": 14.1, "highest_NQR_line_MHz": 2.18}}}, "structure": {"cell": {"a": 3.98, "b": 11.641, "c": 6.713}, "sites": [["Sc", "2a", 0, 0, 0], ["Sc", "4d", 0, 0.2083, 0.3588], ["Mn", "4e", 0.5, 0.1202, 0.6929], ["Pd", "2b", 0.5, 0, 0.3211], ["Ge", "2a", 0, 0, 0.5761], ["Ge", "4e", 0.5, 0.1692, 0.0686]], "relaxed_in": "r²SCAN", "starting_structure": "a calculated one from the Open Quantum Materials Database"}, "ground_state": {"method": "r²SCAN", "program": "our DFT code", "energy_above_hull_meV_per_atom": 0, "magnetic_order": "antiferromagnetic"}, "notes_on_the_results": {"notes": ["At Mn, Pd, Ge1 and Ge2, a coarser mesh of k-points may change the gradient by up to a quarter, or by 0.04 × 10²¹ V/m² where it is small.", "Where the asymmetry is near 1, Vzz's sign and axis say little."]}, "run_times": {"this_property": ["Our DFT code, r²SCAN single point with electric field gradients, 2 runs (18 atoms, spin-polarised): 45 s (270 k-points) and 97 s (616 k-points) on 16 vCPUs (AMD EPYC)."]}}